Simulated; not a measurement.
{"formula": "Cu2HgSiSe4", "space_group": "I-42m", "property": "phonon spectrum", "method": {"name": "harmonic phonons by finite displacements in r²SCAN", "program": "The DFT code for the forces and phonopy 4.13 for the interpolation, with our own scripts for the force constants and sums", "known_error": "In our tests of r²SCAN on insulators without moments, the highest optical frequency at Γ, without any longitudinal shift, was typically 1.3% from the measured one (91 crystals) and the entropy at 298 K 1.2% (62), with nine in ten within about 6 and 4%, but one soft polar mode was 30% too low."}, "notes": ["The force constants are from frozen waves at 4 distinct wavevectors, on a superlattice that is at least 11 Å across.", "The sums over the modes are given whether or not the crystal survives to each temperature, and leave out anharmonicity and thermal expansion.", "An instability between the calculated wavevectors could be missed, as could a weak one to a uniform strain.", "The Debye temperature is that of a Debye spectrum with the same mean frequency, and can lie far from the usual one, which rests on the sound waves.", "The dispersion's lines are in the reciprocal axes of the conventional cell, and run from Γ up to the wave that doubles the primitive cell. A point with * is interpolated, which is least sure for the lowest branches, and can make a real mode imaginary. Without the LO–TO splitting, its longitudinal modes may be too low at ζ = 0, and any interpolated point is less sure.", "Wavevectors q are in the reciprocal axes of the conventional cell.", "The values leave out spin–orbit coupling.", "The remaining notes are on the crystal's structure and ground state.", "r²SCAN puts Cu's and Ag's filled d levels too high, so such a compound's gap is typically 0.6 to 1.1 eV too narrow, and can close."], "caution": "Some of these results are doubtful; see the notes after them.", "structure": {"cell": {"a": 5.754, "c": 10.88}, "sites": [["Cu", "4d", 0, 0.5, 0.25], ["Hg", "2a", 0, 0, 0], ["Si", "2b", 0, 0, 0.5], ["Se", "8i", 0.2211, 0.2211, 0.3674]], "relaxed_in": "r²SCAN", "starting_structure": "a calculated one from the Alexandria database"}, "values": {"has_imaginary_modes": false, "highest_frequency_cm-1": 419, "optical_frequencies_at_gamma_cm-1": [35, 35, 50, 65, 98, 98, 130, 130, 138, 170, 171, 176, 176, 182, 193, 193, 198, 211, 370, 370, 404], "frequencies_at_zone_boundary_cm-1": {"q = (0, 0, 1)": [31, 31, 40, 52, 52, 55, 92, 92, 108, 120, 140, 140, 170, 170, 172, 173, 183, 188, 192, 192, 211, 380, 380, 411], "q = (1/2, 0, 1/2)": [33, 38, 45, 57, 62, 70, 84, 90, 109, 127, 127, 140, 157, 161, 176, 182, 183, 190, 198, 199, 209, 377, 387, 398], "q = (1/2, 1/2, 0)": [33, 34, 36, 42, 53, 63, 80, 82, 125, 127, 136, 151, 155, 156, 174, 179, 182, 193, 193, 195, 214, 373, 388, 419]}, "dispersion_cm-1": {"(ζ, 0, 0)": {"ζ = 0": [0, 0, 0, 35, 35, 50, 65, 98, 98, 130, 130, 138, 170, 171, 176, 176, 182, 193, 193, 198, 211, 370, 370, 404], "ζ = 1/4*": [25, 32, 38, 43, 57, 59, 65, 94, 96, 127, 131, 142, 165, 166, 175, 176, 186, 192, 195, 199, 210, 373, 378, 400], "ζ = 1/2*": [32, 41, 44, 57, 65, 72, 86, 88, 103, 127, 131, 140, 157, 161, 176, 182, 184, 191, 197, 198, 209, 377, 388, 397], "ζ = 3/4*": [37, 38, 39, 57, 58, 59, 89, 91, 112, 125, 136, 138, 160, 165, 175, 178, 184, 191, 193, 195, 210, 380, 385, 405], "ζ = 1": [31, 31, 40, 52, 52, 55, 92, 92, 108, 120, 140, 140, 170, 170, 172, 173, 183, 188, 192, 192, 211, 380, 380, 411]}, "(ζ, ζ, 0)": {"ζ = 0": [0, 0, 0, 35, 35, 50, 65, 98, 98, 130, 130, 138, 170, 171, 176, 176, 182, 193, 193, 198, 211, 370, 370, 404], "ζ = 1/8*": [20, 22, 35, 36, 46, 54, 65, 95, 98, 128, 131, 141, 169, 170, 173, 174, 185, 192, 194, 199, 210, 372, 373, 403], "ζ = 1/4*": [34, 35, 37, 40, 64, 67, 78, 82, 98, 126, 134, 146, 163, 163, 170, 178, 185, 192, 196, 199, 212, 375, 380, 404], "ζ = 3/8*": [34, 35, 39, 45, 57, 68, 76, 85, 112, 128, 136, 150, 157, 158, 171, 181, 181, 192, 195, 197, 214, 374, 386, 413], "ζ = 1/2": [33, 34, 36, 42, 53, 63, 80, 82, 125, 127, 136, 151, 155, 156, 174, 179, 182, 193, 193, 195, 214, 373, 388, 419]}, "(0, 0, ζ)": {"ζ = 0": [0, 0, 0, 35, 35, 50, 65, 98, 98, 130, 130, 138, 170, 171, 176, 176, 182, 193, 193, 198, 211, 370, 370, 404], "ζ = 1/4*": [15, 15, 26, 37, 37, 53, 64, 97, 97, 131, 131, 138, 172, 172, 175, 175, 180, 192, 192, 197, 211, 372, 372, 406], "ζ = 1/2*": [25, 25, 38, 43, 43, 60, 70, 95, 95, 135, 135, 137, 172, 173, 173, 175, 176, 192, 192, 195, 211, 375, 375, 408], "ζ = 3/4*": [30, 30, 40, 50, 50, 56, 93, 93, 93, 130, 139, 139, 171, 171, 172, 173, 180, 191, 192, 192, 211, 379, 379, 410], "ζ = 1": [31, 31, 40, 52, 52, 55, 92, 92, 108, 120, 140, 140, 170, 170, 172, 173, 183, 188, 192, 192, 211, 380, 380, 411]}}, "density_of_states": {"bin_width_cm-1": 25, "percent_of_modes": [0, 15, 11, 9, 3, 12, 12, 22, 4, 0, 0, 0, 0, 0, 1, 8, 4]}, "mean_frequency_cm-1": 157, "mean_frequency_by_element_cm-1": {"Cu": 115, "Hg": 58, "Si": 343, "Se": 157}, "debye_temperature_of_the_mean_frequency_K": 302, "widest_gap_cm-1": 155, "branch_groups": [{"branches": 20, "range_cm-1": [0, 199], "kinetic_energy_percent": {"Se": 53, "Cu": 30, "Hg": 15}}, {"branches": 1, "range_cm-1": [209, 215], "kinetic_energy_percent": {"Se": 98}}, {"branches": 2, "range_cm-1": [370, 389], "kinetic_energy_percent": {"Si": 83, "Se": 16}}, {"branches": 1, "range_cm-1": [397, 419], "kinetic_energy_percent": {"Si": 84, "Se": 16}}], "zero_point_energy_meV_per_atom": 29.3, "vibrational_free_energy_meV_per_atom": {"50 K": 28, "100 K": 22, "200 K": -2, "298 K": -37, "600 K": -186, "1000 K": -443}, "vibrational_entropy_J_per_K_mol_atoms": {"50 K": 6.7, "100 K": 15.8, "200 K": 29.4, "298 K": 38.4, "600 K": 55.3, "1000 K": 67.9}, "isochoric_heat_capacity_J_per_K_mol_atoms": {"50 K": 9.6, "100 K": 16.8, "200 K": 21.9, "298 K": 23.4, "600 K": 24.5, "1000 K": 24.8}, "isochoric_specific_heat_at_298_K_J_per_g_K": 0.279, "mean_on_site_force_constant_N_per_m": {"Cu": 60, "Hg": 62, "Si": 213, "Se": 138}, "rms_displacement_along_one_axis_at_298_K_Å": {"Cu": 0.137, "Hg": 0.15, "Si": 0.092, "Se": 0.103}, "rms_displacement_along_one_axis_at_0_K_Å": {"Cu": 0.055, "Hg": 0.044, "Si": 0.049, "Se": 0.043}, "rms_displacement_by_axis_at_298_K_Å": {"Cu": {"c": 0.144, "perpendicular to c": 0.134}, "Hg": {"c": 0.16, "perpendicular to c": 0.145}, "Si": {"c": 0.093, "perpendicular to c": 0.091}, "Se": {"c": 0.106, "perpendicular to c": 0.102}}}, "ground_state": {"method": "r²SCAN", "program": "dft", "energy_above_hull_meV_per_atom": 0, "magnetic_order": "none"}, "notes_on_the_results": {"notes": ["With so small a gap the electrons are smeared by 0.15 eV, as a metal's are, which can put some of them across it.", "The band gap in r²SCAN is too small for Born charges, so the LO–TO splitting is left out near Γ, and the top of each band of modes may be too low. So may the highest frequency, and any gap between the bands may be too wide or not be real.", "The zone's boundary is listed only where a wave doubles the cell. The softest mode there has 77% of its kinetic energy on Hg and 19% on Se, and moves the atoms mostly perpendicular to c. Hg moves furthest."]}, "run_times": {"this_property": ["r²SCAN single point (8 atoms, 576 k-points): 34 s on 4 vCPUs (AMD EPYC).", "r²SCAN single point, 34 runs: from 26 s (8 atoms, 576 k-points) to 90 s (16 atoms, 288 k-points) on 16 vCPUs, summing to 34 min.", "phonopy, phonon spectrum and thermal properties from given force constants (8 atoms): 2 s on 4 vCPUs (Intel Xeon).", "phonopy, phonon density of states from given force constants (8 atoms): 2 s on 4 vCPUs (Intel Xeon).", "phonopy, phonon dispersion from given force constants (8 atoms): 2 s on 4 vCPUs (Intel Xeon).", "Together these used 9.0 vCPU-hours."]}}